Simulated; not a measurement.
{"formula": "Hf3Al3C5", "space_group": "P6_3/mmc", "property": "dilute substitutional solute", "of": {"solute": "V"}, "method": {"name": "r²SCAN supercell, relaxed in a fixed cell and corrected for its strain", "program": "dft", "known_error": "In pure non-magnetic metals, plain r²SCAN missed 22 measured heats of solution by 0.13 eV on average and up to 0.5, 32 changes of volume by 0.6 Å³ and up to 3.8, with transition metals' the worst, and 18 bindings with a vacancy by 0.07 eV and up to 0.2, and all three heats at saturation were 0.3 to 0.7 eV too high; no compound was checked."}, "notes": ["One atom of V took the place of one of Hf or Al or C in a supercell of 154 atoms that repeats every 8.8 Å, and the atoms were relaxed in the fixed cell. Each of seven unlike sites was calculated.", "An element's sites are numbered in the order in which the structure lists them.", "The values leave out spin–orbit coupling."], "values": {"replaces": "Hf", "site": ["Hf", "4f", "1/3", "2/3", 0.5944], "heat_of_solution_from_its_element_eV": -0.17, "chemical_potential_of_the_replaced_atom_for_that_heat_from_its_element_eV": -2.23, "heat_of_solution_at_saturation_eV": 1.04, "change_of_volume_Å3_per_solute_atom": -4.5, "solute_moment_μB": 1.3}, "structure": {"cell": {"a": 3.319, "c": 27.392}, "sites": [["Hf", "2a", 0, 0, 0], ["Hf", "4f", "1/3", "2/3", 0.5944], ["Al", "2b", 0, 0, 0.25], ["Al", "4f", "1/3", "2/3", 0.1765], ["C", "2c", "1/3", "2/3", 0.25], ["C", "4e", 0, 0, 0.151], ["C", "4f", "1/3", "2/3", 0.0497]], "relaxed_in": "r²SCAN", "starting_structure": "a calculated one from the Materials Project"}, "ground_state": {"method": "r²SCAN", "program": "dft", "energy_above_hull_meV_per_atom": 0, "magnetic_order": "none"}, "notes_on_the_results": {"notes": ["Its heat of solution on Hf2 is −0.17 eV, counted from bcc V (space group Im-3m), so dissolving it gives off heat. That is for the growth of the host that favours the solute most, with a chemical potential, counted from the element at 0 K, of −2.23 eV for Hf, in equilibrium with elemental C and solid Al₄C₃ from the Materials Project. The heat would be −0.11 eV on Hf1, 0.37 eV on Al2, 0.85 eV on Al1, 7.22 eV on C2, 7.78 eV on C3 and 11.61 eV on C1, in the growth that favours each. So those differences needn't be site preferences. The V prefers the site of Hf2 to that of Al2 by 0.58 eV where the host is grown poorest in Hf, the site of Hf2 to that of Al2 by 0.50 eV where it is poorest in Al, and the site of Hf2 to that of Al2 by 0.31 eV where it is poorest in C. At saturation the heat on Hf2 is 1.04 eV, with chemical potentials, counted from the elements at 0 K, of −1.21 eV for V and −2.23 eV for Hf, in equilibrium with elemental C, solid Al₄C₃ from the Materials Project and solid V₆C₅ from the Materials Project. The higher the heat at saturation, the less dissolves.", "With the V on Hf2, relaxing moves the nearest atoms: 6 C by 0.02 Å inwards on average. The V ends 0.11 Å off the site, and as nearest neighbours has 6 C at 2.20 to 2.50 Å. By the cell's stress and the host's bulk modulus, each atom of V would shrink the crystal by 4.5 Å³, or 38% of a mean atom's volume. The V has a moment of 1.30 μB. A real solute's may fluctuate or be screened, which this calculation can't show, and its size and heat depend on it. The cell has a net moment of 1.49 μB, along the solute's.", "On Hf1 the V would change the volume by −5.2 Å³, has a moment of 0.95 μB, and has 6 C at 2.32 Å. On Al2 it would change the volume by +0.3 Å³, has next to no moment, and has 4 C at 1.99 Å. On Al1 it would change the volume by +1.4 Å³, has a moment of 1.29 μB, and has 3 C at 1.98 Å. On C2 it would change the volume by +13.8 Å³, ends 1.17 Å off the site, has a moment of 1.61 μB, and has 3 Hf at 2.29 Å, 3 C at 2.41 Å and 3 Al at 2.63 Å.", "With the V on C1, a check fails. That bears only on a much dearer site's figure.", "No site between the atoms was calculated. Each cell was relaxed again after the V had been pushed 0.3 Å off its place, so that no symmetry could hold it. That relaxation gained 5.70 eV for the lone V on C1, but a later run or check failed there, so the results above leave that out. A lower form may still have been missed. Zero-point motion and the entropy of vibrations are left out."]}, "run_times": {"this_property": ["Choice of a supercell, 2 runs: 2 s each on 16 vCPUs (AMD EPYC).", "r²SCAN single point (22 atoms, 1,029 k-points): 1.8 min on 16 vCPUs (AMD EPYC).", "r²SCAN single point, 19 runs: from 66 s (154 atoms, 9 k-points, spin-polarised) to 16 min (154 atoms, 147 k-points, spin-polarised) on 16 vCPUs (AMD EPYC), summing to 1.8 h.", "r²SCAN single point, 3 runs (154 atoms, 147 k-points, spin-polarised): 10 to 11 min each on 32 vCPUs (AMD EPYC), summing to 32 min.", "r²SCAN relaxation in a fixed cell, 28 runs (154 atoms, 9 k-points): from 60 s (7 steps) to 17 min (spin-polarised, 14 steps) on 16 vCPUs, summing to 2.2 h.", "r²SCAN single point, out of memory (154 atoms, 147 k-points, spin-polarised): 38 s on 16 vCPUs (AMD EPYC).", "Together these used 82 vCPU-hours.", "Its runs, timed or not, include those on the perfect crystal, but not any shared ones behind its elements' energies and its competing phases."]}}